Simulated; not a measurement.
{"formula": "FePS", "space_group": "Pmn2_1", "property": "magnetic moments under pressure", "method": {"name": "r²SCAN, from cells of slightly less and more volume with the shape and atoms relaxed, at 0 K", "program": "dft", "known_error": "In our tests of r²SCAN on three strongly magnetic metals, the net moment's fall with pressure was within 12% of the measured one in two of them, but three times too small in YFe₂, and in 29 crystals whose d ln m/d ln V was 1 or more, another meta-GGA found no magnetic order in half, and typically differed by a factor of two in the rest."}, "notes": ["The remaining notes are on the crystal's structure and ground state.", "r²SCAN can give a metal moments that are too large, or that the real one lacks, and can choose the wrong order."], "structure": {"cell": {"a": 3.141, "b": 4.658, "c": 5.519}, "sites": [["Fe", "2a", 0, 0.2488, 0], ["P", "2a", 0, 0.4357, 0.3701], ["S", "2a", 0, 0.0713, 0.6217]], "relaxed_in": "r²SCAN", "starting_structure": "a calculated one from the Open Quantum Materials Database"}, "values": {"log_moment_slope_with_log_volume": 1.63, "hydrostatic_bulk_modulus_GPa": 143}, "ground_state": {"method": "r²SCAN", "program": "dft", "energy_above_hull_meV_per_atom": 28, "magnetic_order": "antiferromagnetic"}, "notes_on_the_results": {"notes": ["With 2% less and more volume (steps of 0.02 in ln V), and the shape and atoms relaxed, in the same magnetic order, the pressure changes by +3.02 and −2.71 GPa, which is a bulk modulus of 143 GPa. Each 1% of volume changes a by 0.53%, b by 0.20% and c by 0.28%.", "The integral of the spin density's size, which is 0.39 μB per atom, changes by −3.05% when squeezed and by +3.47% when stretched, so d ln m/d ln V is 1.63.", "The remaining notes are on the crystal's structure and ground state.", "The crystal lies 28 meV per atom above another structure of this formula, one from our own calculations in space group P2_1/c."]}, "run_times": {"this_property": ["r²SCAN relaxation in a fixed cell, 6 runs (6 atoms, 1,120 k-points, spin-polarised): from 27 s (1 step) to 58 s (4 steps) on 16 vCPUs, summing to 4.0 min."]}}